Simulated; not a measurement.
{"formula": "LaAl3Ge3", "space_group": "R-3", "property": "band gap", "method": {"name": "HSE06, without phonons or spin–orbit coupling", "program": "dft", "known_error": "In our tests HSE06 closed several narrow gaps, of up to 0.3 eV, and an optical one of 0.75 eV. A zero can also be false where the real crystal has a lower symmetry."}, "caution": "The crystal's structure or ground state is in some doubt; see the notes after the results.", "structure": {"cell": {"a": 7.246, "c": 21.744}, "sites": [["La", "6c", 0, 0, 0.1661], ["Al", "18f", 0.0015, 0.3347, 0.6245], ["Ge", "18f", -0.0007, 0.6706, 0.5876]], "relaxed_in": "r²SCAN", "starting_structure": "a calculated one from the Alexandria database"}, "values": {"band_gap_eV": 0.0}, "ground_state": {"method": "r²SCAN", "program": "dft", "energy_above_hull_meV_per_atom": 9, "band_gap_eV": 0.0, "magnetic_order": "none"}, "notes_on_the_results": {"notes": ["The bands touch, cross or nearly do, so any gap is under 0.05 eV.", "The band edges aren't followed once the gap has closed, so how far the bands overlap or have crossed is unknown.", "The remaining notes are on the crystal's structure and ground state.", "The ground state's bands, in r²SCAN, touch or overlap only slightly, and that functional can close a real gap."]}, "run_times": {"this_property": ["HSE06 single point with band energies (14 atoms, 4×4×4 k-mesh, bands at 4 k-points): 3.1 min on 16 vCPUs (AMD EPYC)."]}}